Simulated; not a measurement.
{"formula": "Ba2RhO4", "space_group": "I4/mmm", "property": "surface energy and work function", "of": {"face": "(0 0 1)", "termination": "O, with Ba at 0.12 Å beneath it as cut"}, "method": {"name": "r²SCAN on a slab", "program": "dft", "known_error": "In our r²SCAN tests on four faces of Fe and Ni, work functions were 0.25 to 1.0 eV too low, and Fe's mean surface energy matched measurement; other magnets' are untested."}, "notes": ["The slab was started in the crystal's magnetic order, and no other was tried at the face.", "The surface stress is rough: in our test on one face of a metal, it went from 0.8 to 1.9 N/m with the mesh and the thickness.", "The moments are sizes, for each element's outermost atoms, however deep those lie. Each is within a sphere whose radius is about 0.4 of its atom's shortest bond, so a change in that bond at the face changes the value by that alone.", "The cut breaks 12.5 Ba–O (2.69 Å) bonds per nm², for the two new faces together.", "The slab is bare and stoichiometric. A learned potential (PET-OMat) chose its cut and starting positions, from which r²SCAN relaxed it. A reconstruction may have been missed, and no other thickness was tried.", "The remaining notes are on the crystal's structure and ground state.", "Without a U, r²SCAN can turn an insulating oxide or halide with moments into a metal.", "r²SCAN can give a metal moments that are too large, or that the real one lacks, and can choose the wrong order."], "caution": "The crystal's structure or ground state is in some doubt; see the notes after the results.", "values": {"surface_energy_J_per_m2": 0.46, "work_function_eV": 2.6, "tensile_surface_stress_averaged_over_directions_N_per_m": 1.2, "outer_atoms_move_out_from_slab_middle_A": {"O": -0.02}, "moment_within_spheres_of_topmost_atoms_μB": {"Rh": 0.56}, "their_moment_within_spheres_in_the_crystal_μB": {"Rh": 0.59}}, "structure": {"cell": {"a": 4.005, "c": 13.319}, "sites": [["Ba", "4e", 0, 0, 0.3556], ["Rh", "2a", 0, 0, 0], ["O", "4c", 0, 0.5, 0], ["O", "4e", 0, 0, 0.1538]], "relaxed_in": "r²SCAN", "starting_structure": "a calculated one, made by putting other elements into a structure from the Materials Project or the Crystallography Open Database and relaxing it with the learned potential PET-OMat", "slab": {"atoms": 14, "thickness_A": 13.3, "surface_cell": {"a": 4.01, "b": 4.01, "gamma": 90.0}}}, "ground_state": {"method": "r²SCAN", "program": "dft", "energy_above_hull_meV_per_atom": 10, "magnetic_order": "ferromagnetic", "kind_of_order_is_decided_in_this_method": false}, "notes_on_the_results": {"notes": ["The remaining notes are on the crystal's structure and ground state.", "The magnetic order is undecided, since the lowest states are too close to rank with confidence.", "The ground state leaves out spin–orbit coupling, which is strong on Rh, and can change or remove the moments, and with them the order and any gap."]}, "run_times": {"this_property": ["The learned potential PET-OMat, first guess at the structure, which DFT may not use (7 atoms): 10 s on 4 vCPUs (Intel Xeon).", "The learned potential PET-OMat, screening and relaxations of candidate slabs, 3 runs (at most 96 atoms): from 42 s (1 face) to 3.2 min (13 faces) on 16 vCPUs, summing to 4.8 min.", "r²SCAN relaxation in a fixed cell, 5 runs (spin-polarised, cell with vacuum): from 18 s (14 atoms, 81 k-points, 4 steps) to 3.6 min (42 atoms, 25 k-points, 8 steps) on 16 vCPUs (AMD EPYC), summing to 9.2 min.", "r²SCAN single point, 9 runs (spin-polarised): from 20 s (14 atoms, 196 k-points, cell with vacuum) to 3.5 min (42 atoms, 56 k-points, cell with vacuum) on 16 vCPUs (AMD EPYC), summing to 12 min.", "r²SCAN single point with band energies (28 atoms, 100 k-points, bands at 26 k-points, spin-polarised, cell with vacuum): 2.5 min on 16 vCPUs (AMD EPYC).", "Together these used 7.7 vCPU-hours.", "These runs were for 5 cuts of its faces together."]}}